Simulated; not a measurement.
{"formula": "C16H16Se2", "space_group": "P2_1/c", "property": "relaxed structure and formation energy", "method": {"name": "r²SCAN+rVV10", "program": "dft", "known_error": "On molecular and organic crystals with hydrogen in our tests, none with a Hubbard U, it put 14 formation energies 0.1 eV per atom below their measured enthalpies, and made volumes 5% too small, on average. Its competing phases and elements may have used any of our builds. Put on one zero, their energies agreed within 0.13 meV per atom in nine of ten, but about one magnetic run in fifty ended in another state."}, "notes": ["The hull is built from a list of measured and predicted phases of these elements, in the same method. Most of those were relaxed by a learned potential and then loosely by DFT, which in a few left the potential's cell as it was.", "The formation energy leaves out zero-point energy, which matters with so much hydrogen.", "The cohesive energy is relative to free atoms, and not to free molecules.", "An organic compound can lie far above the hull and still keep, since its bonds change only over high barriers.", "The groups are judged by their atoms' distances, and leave out bonds to metals.", "A label such as C1 counts that element's sites, in the structure's order.", "Our list of phases has no other structure of this formula, so none was compared.", "In a crystal of molecules, the gap in r²SCAN+rVV10 was typically 35 to 45% narrower than by G₀W₀ in our tests."], "structure": {"cell": {"a": 8.052, "b": 4.727, "c": 16.842, "beta": 97.28}, "sites": [["C", "4e", 0.0396, 0.249, 0.1294], ["C", "4e", 0.1787, 0.0448, 0.1242], ["C", "4e", 0.1825, 0.1439, 0.9769], ["C", "4e", 0.2443, 0.5147, 0.5524], ["C", "4e", 0.2451, 0.5944, 0.6943], ["C", "4e", 0.3728, 0.7096, 0.1948], ["C", "4e", 0.375, 0.7106, 0.5541], ["C", "4e", 0.4386, 0.6509, 0.1241], ["H", "4e", 0.0305, 0.086, 0.5841], ["H", "4e", 0.0522, 0.1495, 0.688], ["H", "4e", 0.0549, 0.22, 0.9773], ["H", "4e", 0.1957, 0.5415, 0.7496], ["H", "4e", 0.26, 0.1699, 0.47], ["H", "4e", 0.422, 0.6046, 0.25], ["H", "4e", 0.426, 0.754, 0.4987], ["H", "4e", 0.461, -0.0025, 0.3762], ["Se", "4e", 0.1808, 0.5559, 0.3748]], "relaxed_in": "r²SCAN+rVV10", "before_relaxation": {"source": "a measured one from the Crystallography Open Database", "space_group": "P2_1/c", "cell": {"a": 8.22, "b": 4.887, "c": 16.982, "beta": 98.56}, "sites": [["C", "4e", 0.0422, 0.2426, 0.1268], ["C", "4e", 0.1776, 0.0411, 0.1219], ["C", "4e", 0.1846, 0.1379, 0.9752], ["C", "4e", 0.2412, 0.5142, 0.551], ["C", "4e", 0.2433, 0.5945, 0.691], ["C", "4e", 0.3672, 0.7169, 0.1924], ["C", "4e", 0.3686, 0.7073, 0.5545], ["C", "4e", 0.4318, 0.6592, 0.1239], ["H", "4e", 0.0365, 0.1305, 0.5825], ["H", "4e", 0.0672, 0.1531, 0.6757], ["H", "4e", 0.076, 0.211, 0.9783], ["H", "4e", 0.2021, 0.5564, 0.738], ["H", "4e", 0.2577, 0.2074, 0.4729], ["H", "4e", 0.4077, 0.6277, 0.2396], ["H", "4e", 0.4121, 0.7466, 0.5083], ["H", "4e", 0.4836, 0.0326, 0.3756], ["Se", "4e", 0.1733, 0.5623, 0.3758]]}}, "values": {"formation_energy_eV_per_atom": -0.003, "energy_above_hull_meV_per_atom": 149, "cohesive_energy_eV_per_atom": 4.89, "band_gap_eV": 3.39, "gap_is_direct": false, "least_direct_gap_eV": 3.42, "density_g_per_cm3": 1.91, "volume_Å3_per_atom": 9.35, "magnetic_order": "none", "covalent_groups_of_non_metals_per_formula_unit": {"C16H16Se2": 1}, "dimensions_of_bonding": 0, "is_polar": false, "nearest_neighbours_Å": {"C–H": 1.08, "C–C": 1.38, "C–Se": 1.96}, "neighbours": {"C1 and C3": "2 H at 1.09 Å (107 to 108° apart), 1 C at 1.49 to 1.50 Å and 1 Se at 1.96 to 1.99 Å (C–C–Se 112 to 118°)", "C2 and C4": "3 C at 1.40 to 1.50 Å", "C5, C6, C7 and C8": "1 H at 1.08 to 1.09 Å and 2 C at 1.38 to 1.40 Å (C–C–C 119 to 122°)", "H1, H2, H3, H4, H5, H6, H7 and H8": "1 C at 1.08 to 1.09 Å", "Se": "2 C at 1.96 and 1.99 Å (99° apart)"}, "lowest_mixture_of_other_formulas": [{"formula": "CH4", "space_group": "I-43m", "share_of_atoms": 0.588, "formation_energy_eV_per_atom": -0.258, "structure_is_from": "the Materials Project"}, {"formula": "C", "share_of_atoms": 0.353}, {"formula": "Se", "share_of_atoms": 0.059}], "energy_above_that_mixture_meV_per_atom": 149}, "measured": ["Measured at an unlisted temperature: a = 8.220 Å, b = 4.887 Å, c = 16.982 Å and β = 98.56° (Organometallics, 2004; COD 4062858). The relaxed volume is 5.7% smaller. In the measured cell, the relaxed fractional coordinates put every atom but H within 0.08 Å of its measured place, and every H within 0.26 Å. A measured place of H is often rough, above all where it was found with X-rays, which hardly see H and put it too near the atom that it is bonded to."], "notes_on_the_results": {"notes": ["DFT reaches this structure both by itself and after a learned potential has taken the relaxation's first steps. No distortion of lower symmetry was looked for, except any that an order of spins or orbitals brings, so the crystal may be unstable against one.", "Its volume ends 6% smaller than in the measured structure from which it began. The calculation leaves out thermal and zero-point expansion.", "The strongest bonds, judged by their lengths, form separate C₁₆H₁₆Se₂ groups, and the shortest contact between those is H–H at 2.09 Å. Between atoms other than H it is C–C at 3.50 Å.", "The formation energy is relative to graphite, H₂ molecules and trigonal Se.", "No moments survive from a start with parallel spins.", "The band gap is indirect, from the zone-boundary point k = (0.5, 0, 0) to a point near k = (0.35, 0.26, −0.32). The least direct gap lies at the zone-boundary point k = (0.5, 0, 0). Here k is in the reciprocal axes of the conventional cell."]}, "run_times": {"relaxation_and_ground_state": ["The learned potential PET-MAD, first guess at the structure, which DFT may not use (68 atoms): 53 s on 4 vCPUs (AMD EPYC).", "r²SCAN+rVV10 single point, 2 runs (68 atoms, 18 k-points, spin-polarised): 16 to 32 s each on 16 vCPUs (Intel Xeon).", "r²SCAN+rVV10 relaxation, 4 runs (68 atoms): from 23 s (8 k-points, 9 steps) to 54 s (18 k-points, 12 steps) on 16 vCPUs (Intel Xeon), summing to 2.3 min.", "r²SCAN+rVV10 single point with band energies, 3 runs (68 atoms, 18 k-points): from 26 s (bands at 37 k-points) to 43 s (bands at 56 k-points) on 16 vCPUs (Intel Xeon), summing to 1.7 min.", "Together these used 80 vCPU-minutes."]}}